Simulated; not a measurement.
{"formula": "YHf2Cu6", "space_group": "P6/mmm", "property": "Bader charges", "method": {"name": "r²SCAN, with Bader's analysis of the density", "program": "our DFT code", "known_error": "In our tests on over 100 crystals, our DFT code's and VASP's mean charges of an element differed by 0.01 e in the median, and by about 0.3 e at most, in perchlorates, where our DFT code's match a calculation with all the electrons."}, "notes": ["A Bader charge is not an oxidation state: in a salt it's usually smaller, and in an alloy it also counts how the atoms share the space.", "Our own script averages the atoms' charges, and gives any maximum of the density on a bond between two like atoms of a non-metal or metalloid to those atoms.", "Electrons between the atoms, as in an electride, count as an atom's unless the density has a maximum there.", "The values leave out spin–orbit coupling."], "structure": {"cell": {"a": 7.325, "c": 3.042}, "sites": [["Y", "1a", 0, 0, 0], ["Hf", "2c", "1/3", "2/3", 0], ["Cu", "6k", 0.3378, 0, 0.5]], "relaxed_in": "r²SCAN", "starting_structure": "a calculated one from the Alexandria database"}, "values": {"mean_charges_e": {"Y": 1.53, "Hf": 1.5, "Cu": -0.76}, "mean_basin_volumes_Å3": {"Y": 14.4, "Hf": 14.7, "Cu": 16.3}}, "ground_state": {"method": "r²SCAN", "program": "our DFT code", "energy_above_hull_meV_per_atom": 82, "magnetic_order": "none"}, "run_times": {"this_property": ["Our DFT code, r²SCAN single point with Bader charges (9 atoms, 784 k-points): 34 s on 4 vCPUs (Intel Xeon)."]}}